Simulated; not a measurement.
{"formula": "Cs3KAu2O", "space_group": "Immm", "property": "spin–orbit splittings at the band edges", "method": {"name": "r²SCAN with spin–orbit coupling", "program": "dft", "known_error": "In our tests on 11 semiconductors with no atom heavier than tellurium, r²SCAN's split-off energies were typically 5% under the measured ones (in Carrier and Wei, arXiv:cond-mat/0403409), while its gaps are usually too narrow, and its spin splittings have had only one test against measurement (Sakano et al., arXiv:1205.3005)."}, "notes": ["The bands, and so the gap, were made self-consistent with spin–orbit coupling, with no atom moved.", "The crystal has an inversion, which with time reversal keeps every level twofold, so no band's spins are split.", "Coordinates of k are in the reciprocal axes of the conventional cell.", "The remaining notes are on the crystal's structure and ground state.", "In an intermetallic compound, boride, carbide or silicide of a transition metal, the gap in r²SCAN can be too wide as well as too narrow."], "values": {"r²SCAN_gap_without_the_coupling_eV": 0.49, "r²SCAN_gap_with_the_coupling_eV": 0.45, "valence_top_at": "Γ", "conduction_bottom_at": "near k = (0, 0.5, 0)", "valence_spin_splitting_meV": 0, "valence_spin_splitting_coefficient_α_eV_Å": 0, "conduction_spin_splitting_meV": 0, "conduction_spin_splitting_coefficient_α_eV_Å": 0}, "structure": {"cell": {"a": 5.285, "b": 5.765, "c": 18.114}, "sites": [["Cs", "2a", 0, 0, 0], ["Cs", "4j", 0.5, 0, 0.3454], ["K", "2c", 0.5, 0.5, 0], ["Au", "4j", 0.5, 0, 0.1388], ["O", "2d", 0.5, 0, 0.5]], "relaxed_in": "r²SCAN", "starting_structure": "a calculated one from the Alexandria database"}, "ground_state": {"method": "r²SCAN", "program": "dft", "energy_above_hull_meV_per_atom": 43, "magnetic_order": "none"}, "notes_on_the_results": {"notes": ["Without the coupling, neither edge is a threefold level that lies clear of the other bands, so no split-off energy is given."]}, "run_times": {"this_property": ["r²SCAN+SOC single point with band energies (7 atoms, 64 k-points, with a search for the band edges over many further k-points): 16 s on 16 vCPUs (Intel Xeon)."]}}